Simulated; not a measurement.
{"formula": "AgAsSe2", "space_group": "R-3m", "property": "relaxed structure and ground state", "method": {"name": "r²SCAN+D4", "program": "dft", "in_general": "The crystal is relaxed with density functional theory in a plane-wave PAW code, using r²SCAN+D4, with spin. That is r²SCAN, a meta-GGA functional, with the D4 correction for dispersion forces. DFT starts from a learned potential's guess (PET-MAD or PET-OMat) where that lies near the starting structure, and from the starting structure too where the guess goes far. A few collinear magnetic orders are tried wherever a moment survives, and the relaxation keeps the starting symmetry unless such an order lowers it. All this is at 0 K, for perfectly ordered crystals, without zero-point energy, spin–orbit coupling or a Hubbard U. D4 adds an attraction between pairs of atoms, whose strength goes by their elements, their numbers of neighbours and their estimated charges, and a term for triples. For many elements the pairs' strength can change abruptly with the number of neighbours, which put steps of up to 40 meV per atom in the energies of their measured crystals as we scaled the cells. Such steps turned up with Be, Na, Mg, K, Ca, Cr, Mn, Fe, Co, Ni, Rb, Sr, Tc, Ru, Pd, In, Sn, Cs, Ba, Eu, Re, Os, Tl and Pb, though seldom with some of them. Smaller ones, of up to about 7 meV per atom, also turned up with some of the other elements, most often Mo and W."}, "structure": {"cell": {"a": 3.876, "c": 19.488}, "sites": [["Ag", "3a", 0, 0, 0], ["As", "3b", 0, 0, 0.5], ["Se", "6c", 0, 0, 0.2457]], "relaxed_in": "r²SCAN+D4", "starting_structure": "a measured one from the Crystallography Open Database", "before_relaxation": {"space_group": "R-3m", "cell": {"a": 3.915, "c": 20.376}, "sites": [["Ag", "3a", 0, 0, 0], ["As", "3b", 0, 0, 0.5], ["Se", "6c", 0, 0, 0.24]]}}, "values": {"volume_Å3_per_atom": 21.13, "density_g_per_cm3": 6.69, "formation_energy_eV_per_atom": -0.098, "band_gap_eV": 0.08, "least_direct_gap_eV": 0.95, "magnetic_order": "none"}, "measured": ["Measured at an unlisted temperature: a = 3.915 Å and c = 20.376 Å (Izvestiya Vysshikh Uchebnykh Zavedenii, Khimiya i Khimicheskaya Tekhnologiya 28, 7, 1985; COD 1509200). The relaxed volume is 6.2% smaller. In the measured cell, the relaxed fractional coordinates put every atom within 0.12 Å of its measured place."], "notes_on_the_results": {"notes": ["Relaxed AgAsSe₂: space group R-3m, 4 atoms in the primitive cell, 21.13 Å³ per atom, 6.69 g/cm³", "Neighbours: Ag has 6 Se at 2.82 Å [AgSe₆ octahedron]. As has 6 Se at 2.72 Å [AsSe₆ octahedron]. Se has 3 As at 2.72 Å and 3 Ag at 2.82 Å. The shortest Ag–Ag distance is 3.88 Å.", "Formation energy: −0.098 eV per atom, from fcc Ag (space group Fm-3m), grey As (space group R-3m) and trigonal Se (space group P3_121).", "Magnetism: no moments survive from a start with parallel spins.", "Band gap (r²SCAN+D4): 0.08 eV, indirect, from a point near k = (0.21, 0.21, 0) to a point near k = (0.24, 0.24, 1.5). The least direct gap is 0.95 eV, at a point near k = (0, 0.18, 0.18). Here k is in the reciprocal axes of the conventional cell."]}, "run_times": {"this_calculation": ["r²SCAN+D4 single point, 5 runs (4 atoms): from 2 s (196 k-points, light settings) to 9 s (108 k-points, spin-polarised) on 4 vCPUs, summing to 28 s.", "r²SCAN+D4 relaxation (4 atoms, 256 k-points, 5 steps): 9 s on 4 vCPUs (AMD EPYC).", "r²SCAN+D4 single point with band energies, 5 runs (4 atoms, 256 k-points): from 4 s (bands at 26 k-points) to 9 s (bands at 156 k-points) on 4 vCPUs (Intel Xeon), summing to 28 s.", "Together these used 4.3 vCPU-minutes."]}}